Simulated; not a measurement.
{"formula": "CdZn2(BO3)2", "space_group": "P1", "property": "Bader charges", "method": {"name": "r²SCAN, with Bader's analysis of the density", "program": "our DFT code", "known_error": "In our tests on over 100 crystals, our DFT code's and VASP's mean charges of an element differed by 0.01 e in the median, and by about 0.3 e at most, in perchlorates, where our DFT code's match a calculation with all the electrons."}, "notes": ["A Bader charge is not an oxidation state: in a salt it's usually smaller, and in an alloy it also counts how the atoms share the space.", "Our own script averages the atoms' charges, and gives any maximum of the density on a bond between two like atoms of a non-metal or metalloid to those atoms.", "The remaining notes are on the crystal's structure and ground state.", "The gap in r²SCAN is typically 20 to 30% too narrow, by our tests."], "caution": "The crystal's structure or ground state is in some doubt; see the notes after the results.", "values": {"mean_charges_e": {"Cd": 1.37, "Zn": 1.37, "B": 2.41, "O": -1.49}, "mean_basin_volumes_Å3": {"Cd": 15.0, "Zn": 10.5, "B": 1.5, "O": 13.9}}, "structure": {"cell": {"a": 6.121, "b": 6.2, "c": 6.626, "alpha": 80.09, "beta": 81.93, "gamma": 84.8}, "sites": [["Cd", "1a", 0, 0, 0], ["Cd", "1a", 0.2965, 0.3002, 0.2889], ["Zn", "1a", 0.1722, 0.4855, 0.7982], ["Zn", "1a", 0.4791, 0.7947, 0.2081], ["Zn", "1a", 0.6784, 0.5868, 0.7007], ["Zn", "1a", 0.835, 0.094, 0.5127], ["B", "1a", 0.0334, 0.6751, 0.4], ["B", "1a", 0.299, 0.9043, 0.6152], ["B", "1a", 0.5348, 0.1624, 0.8749], ["B", "1a", 0.793, 0.4227, 0.1317], ["O", "1a", 0.0993, 0.0115, 0.6711], ["O", "1a", 0.1122, 0.4877, 0.5173], ["O", "1a", 0.1522, 0.7451, 0.2109], ["O", "1a", 0.326, 0.239, 0.9546], ["O", "1a", 0.3772, 0.7237, 0.7473], ["O", "1a", 0.4189, 0.9751, 0.4283], ["O", "1a", 0.5963, 0.4953, 0.2298], ["O", "1a", 0.6395, 0.9865, 0.985], ["O", "1a", 0.6355, 0.2682, 0.6891], ["O", "1a", 0.8371, 0.7804, 0.4712], ["O", "1a", 0.8674, 0.5161, 0.9315], ["O", "1a", 0.9185, 0.2475, 0.2294]], "relaxed_in": "r²SCAN", "starting_structure": "a calculated one from the Materials Project"}, "ground_state": {"method": "r²SCAN", "program": "our DFT code", "energy_above_hull_meV_per_atom": 32, "magnetic_order": "none"}, "notes_on_the_results": {"notes": ["The remaining notes are on the crystal's structure and ground state.", "The crystal's relaxation moved far from the starting structure."]}, "run_times": {"this_property": ["Our DFT code, r²SCAN single point with Bader charges (22 atoms, 168 k-points): 58 s on 16 vCPUs (Intel Xeon)."]}}